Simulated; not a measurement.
{"material": "amorphous Hf₀.₅Sc₀.₅O₁.₅N₀.₁₇ on 4H-SiC", "family": "amorphous insulators on GaN and silicon carbide", "design": {"channel": "4H-SiC", "host": "Sc", "guest": "Hf", "share": 0.5, "nitrogen": 0.1}, "what": "one periodic stack of amorphous Hf₀.₅Sc₀.₅O₁.₅N₀.₁₇ and 4H-SiC(0001), with two interfaces", "formula": "Hf18Sc18C120H24N8O63Si120", "method": "Quenched from the melt with the learned potential PET-MAD, and partly relaxed in r²SCAN with the channel's inner planes held. The barriers use this stack's line-up, HSE06 edges for the channel, and dielectric-dependent PBE0 edges for the vibrating glass. The channel is two mirrored halves, whose backs are capped with hydrogen and face each other across a gap.", "check_against_measurements": {"summary": "Barriers for holes were compared with 18 photoemission values from three groups, mostly of simple oxides on GaN. A change of insulator within one group's values was 0.63 eV off, against 1.03 eV for predicting no change, but among the metal oxides alone it was hardly better than predicting no change. Barriers for electrons failed the same check (1.6 eV off, no better than no change), and oxynitrides, the interface's own dipole and the other properties are unchecked.", "properties": {"barrier for holes": {"bar": "missed, with an error in a change of 0.63 eV, where 0.5 was allowed and predicting no change gives 1.03", "least_change_taken_as_resolved": "0.65 eV"}}, "failed": {"barrier for electrons": "an error in a change of 1.63 eV, against a bar of 0.50 and 1.60 for predicting no change"}}, "known_limit": "Against 12 measured cases on GaN and SiC, ten of this method's conduction edges were within about 0.8 eV, as often high as low. MgO's was about 3 eV too low, and that of an oxide of Al and Ti 1.5 eV too high. So a change in the barrier for electrons between insulators was no better than predicting none.", "caveats": ["By our own rule, a cell is partly crystallised if its cations' strongest Bragg peak is over half a perfect crystal's. Glassy ones have 0.15 to 0.4 of it, and some lie between.", "The hybrid's gaps of these glasses can miss those of real films by about 2 eV either way. Silica's is 9.9 eV against a measured 8.9 (Afanas'ev and Stesmans, 2000), and MgO's barriers on GaN are 2.3 eV for holes and 0.1 for electrons, against a measured 1.2 and 2.8 (Supardan and colleagues, 2019)."], "against_photoemission": "This very pair wasn't compared. In the check's Al₂Hf₂O₇ on 4H-SiC, the insulator's conduction edge over the channel's valence edge is 0.24 eV below one group's measured value, and the barrier for holes is 1.01 eV above one group's measured value. In the check's HfO₂ on 4H-SiC, the insulator's conduction edge over the channel's valence edge is 0.23 eV above one group's measured value, and the barrier for holes is 0.57 eV above one group's measured value. Nitrogen moves the valence edge, and this design may miss by another amount.", "quench_ps": 13.8, "partly_crystallised": false, "strongest_bragg_peak_of_the_cations": 0.4, "barriers_ev": {"electrons": 0.101, "holes": 1.819}, "r2scan_gap_at_one_k_point_ev": 2.316, "largest_force_left_ev_angstrom": 0.061, "structure_from_learned_potential": {"lattice_angstrom": [[9.228, 5.328, 0.0], [-9.228, 5.328, 0.0], [0.0, 0.0, 43.544]], "sites_fractional": [["Si", 0.0013, 0.5031, 0.6307], ["Si", 0.1686, 0.832, 0.6303], ["Si", 0.9971, 0.0005, 0.6295], ["Si", 0.1658, 0.3339, 0.6294], ["Si", 0.3332, 0.6659, 0.6291], ["Si", 0.3328, 0.1688, 0.6291], ["Si", 0.5004, 0.5005, 0.6299], ["Si", 0.6636, 0.8352, 0.6286], ["Si", 0.498, 0.9996, 0.6292], ["Si", 0.6655, 0.3334, 0.6295], ["Si", 0.833, 0.6682, 0.6295], ["Si", 0.8354, 0.1694, 0.6298], ["C", 0.1668, 0.6668, 0.6148], ["C", 0.3323, 0.0011, 0.6154], ["C", 0.1653, 0.1664, 0.6153], ["C", 0.3337, 0.4992, 0.6153], ["C", 0.4979, 0.8346, 0.6145], ["C", 0.5004, 0.3341, 0.615], ["C", 0.6663, 0.6675, 0.6153], ["C", 0.8325, 0.0019, 0.6146], ["C", 0.6665, 0.167, 0.6158], ["C", 0.832, 0.5006, 0.6157], ["C", 0.0011, 0.8341, 0.6161], ["C", 0.0007, 0.3359, 0.6152], ["Si", 0.1665, 0.6665, 0.5717], ["Si", 0.3329, 0.9999, 0.5717], ["Si", 0.1662, 0.1665, 0.5717], ["Si", 0.3333, 0.4997, 0.5717], ["Si", 0.4995, 0.8337, 0.5714], ["Si", 0.5003, 0.3336, 0.5715], ["Si", 0.6665, 0.6665, 0.5717], ["Si", 0.8333, 0.0006, 0.5715], ["Si", 0.6667, 0.1667, 0.5718], ["Si", 0.833, 0.5001, 0.5719], ["Si", 0.0002, 0.8333, 0.572], ["Si", 0.0003, 0.334, 0.5718], ["C", 0.1667, 0.5, 0.5572], ["C", 0.3333, 0.8333, 0.5572], ["C", 0.1667, 1.0, 0.5572], ["C", 0.3333, 0.3333, 0.5572], ["C", 0.5, 0.6667, 0.5572], ["C", 0.5, 0.1667, 0.5572], ["C", 0.6667, 0.5, 0.5572], ["C", 0.8333, 0.8333, 0.5572], ["C", 0.6667, 1.0, 0.5572], ["C", 0.8333, 0.3333, 0.5572], ["C", 0.0, 0.6667, 0.5572], ["C", 0.0, 0.1667, 0.5572], ["Si", 0.1667, 0.5, 0.5137], ["Si", 0.3333, 0.8333, 0.5137], ["Si", 0.1667, 1.0, 0.5137], ["Si", 0.3333, 0.3333, 0.5137], ["Si", 0.5, 0.6667, 0.5137], ["Si", 0.5, 0.1667, 0.5137], ["Si", 0.6667, 0.5, 0.5137], ["Si", 0.8333, 0.8333, 0.5137], ["Si", 0.6667, 1.0, 0.5137], ["Si", 0.8333, 0.3333, 0.5137], ["Si", 0.0, 0.6667, 0.5137], ["Si", 0.0, 0.1667, 0.5137], ["C", 0.1667, 0.6667, 0.4992], ["C", 0.3333, 0.0, 0.4992], ["C", 0.1667, 0.1667, 0.4992], ["C", 0.3333, 0.5, 0.4992], ["C", 0.5, 0.8333, 0.4992], ["C", 0.5, 0.3333, 0.4992], ["C", 0.6667, 0.6667, 0.4992], ["C", 0.8333, 0.0, 0.4992], ["C", 0.6667, 0.1667, 0.4992], ["C", 0.8333, 0.5, 0.4992], ["C", 0.0, 0.8333, 0.4992], ["C", 0.0, 0.3333, 0.4992], ["Si", 0.1667, 0.6667, 0.4559], ["Si", 0.3333, 0.0, 0.4559], ["Si", 0.1667, 0.1667, 0.4559], ["Si", 0.3333, 0.5, 0.4559], ["Si", 0.5, 0.8333, 0.4559], ["Si", 0.5, 0.3333, 0.4559], ["Si", 0.6667, 0.6667, 0.4559], ["Si", 0.8333, 0.0, 0.4559], ["Si", 0.6667, 0.1667, 0.4559], ["Si", 0.8333, 0.5, 0.4559], ["Si", 0.0, 0.8333, 0.4559], ["Si", 0.0, 0.3333, 0.4559], ["C", 1.0, 0.5, 0.4415], ["C", 0.1667, 0.8333, 0.4415], ["C", 0.0, 0.0, 0.4415], ["C", 0.1667, 0.3333, 0.4415], ["C", 0.3333, 0.6667, 0.4415], ["C", 0.3333, 0.1667, 0.4415], ["C", 0.5, 0.5, 0.4415], ["C", 0.6667, 0.8333, 0.4415], ["C", 0.5, 1.0, 0.4415], ["C", 0.6667, 0.3333, 0.4415], ["C", 0.8333, 0.6667, 0.4415], ["C", 0.8333, 0.1667, 0.4415], ["Si", 1.0, 0.5, 0.3981], ["Si", 0.1667, 0.8333, 0.3981], ["Si", 0.0, 0.0, 0.3981], ["Si", 0.1667, 0.3333, 0.3981], ["Si", 0.3333, 0.6667, 0.3981], ["Si", 0.3333, 0.1667, 0.3981], ["Si", 0.5, 0.5, 0.3981], ["Si", 0.6667, 0.8333, 0.3981], ["Si", 0.5, 1.0, 0.3981], ["Si", 0.6667, 0.3333, 0.3981], ["Si", 0.8333, 0.6667, 0.3981], ["Si", 0.8333, 0.1667, 0.3981], ["C", 0.1667, 0.6667, 0.3836], ["C", 0.3333, 0.0, 0.3836], ["C", 0.1667, 0.1667, 0.3836], ["C", 0.3333, 0.5, 0.3836], ["C", 0.5, 0.8333, 0.3836], ["C", 0.5, 0.3333, 0.3836], ["C", 0.6667, 0.6667, 0.3836], ["C", 0.8333, 0.0, 0.3836], ["C", 0.6667, 0.1667, 0.3836], ["C", 0.8333, 0.5, 0.3836], ["C", 0.0, 0.8333, 0.3836], ["C", 0.0, 0.3333, 0.3836], ["H", 0.1667, 0.6667, 0.359], ["H", 0.3333, 0.0, 0.359], ["H", 0.1667, 0.1667, 0.359], ["H", 0.3333, 0.5, 0.359], ["H", 0.5, 0.8333, 0.359], ["H", 0.5, 0.3333, 0.359], ["H", 0.6667, 0.6667, 0.359], ["H", 0.8333, 0.0, 0.359], ["H", 0.6667, 0.1667, 0.359], ["H", 0.8333, 0.5, 0.359], ["H", 0.0, 0.8333, 0.359], ["H", 0.0, 0.3333, 0.359], ["Si", 0.9992, 0.4952, 0.9973], ["Si", 0.1638, 0.8355, 0.9989], ["Si", 0.0005, 0.0013, 0.9995], ["Si", 0.1686, 0.3334, 0.0006], ["Si", 0.3335, 0.668, 0.9984], ["Si", 0.3344, 0.172, 0.0], ["Si", 0.5044, 0.5042, 0.0007], ["Si", 0.6642, 0.8355, 0.9995], ["Si", 0.4962, 0.0013, 0.0006], ["Si", 0.6699, 0.3313, 0.997], ["Si", 0.8325, 0.6703, 0.9993], ["Si", 0.834, 0.1625, 0.0011], ["C", 0.1649, 0.666, 0.012], ["C", 0.3303, 0.0022, 0.0141], ["C", 0.1677, 0.168, 0.0146], ["C", 0.3357, 0.5032, 0.0139], ["C", 0.4962, 0.8341, 0.0143], ["C", 0.5044, 0.3355, 0.0134], ["C", 0.6676, 0.6697, 0.0148], ["C", 0.833, 0.9977, 0.0149], ["C", 0.6661, 0.1663, 0.014], ["C", 0.8343, 0.5003, 0.0118], ["C", 0.9994, 0.8334, 0.0144], ["C", 0.0008, 0.3333, 0.0144], ["Si", 0.1661, 0.6663, 0.0568], ["Si", 0.3324, 0.0002, 0.0577], ["Si", 0.1667, 0.1667, 0.0578], ["Si", 0.334, 0.5012, 0.0576], ["Si", 0.499, 0.8332, 0.0577], ["Si", 0.5013, 0.3337, 0.0574], ["Si", 0.6672, 0.6675, 0.0578], ["Si", 0.8333, 0.9993, 0.0578], ["Si", 0.6664, 0.1668, 0.0575], ["Si", 0.8336, 0.4998, 0.0567], ["Si", 0.9998, 0.8332, 0.0576], ["Si", 0.0002, 0.3337, 0.0577], ["C", 0.1667, 0.5, 0.0722], ["C", 0.3333, 0.8333, 0.0722], ["C", 0.1667, 1.0, 0.0722], ["C", 0.3333, 0.3333, 0.0722], ["C", 0.5, 0.6667, 0.0722], ["C", 0.5, 0.1667, 0.0722], ["C", 0.6667, 0.5, 0.0722], ["C", 0.8333, 0.8333, 0.0722], ["C", 0.6667, 1.0, 0.0722], ["C", 0.8333, 0.3333, 0.0722], ["C", 0.0, 0.6667, 0.0722], ["C", 0.0, 0.1667, 0.0722], ["Si", 0.1667, 0.5, 0.1156], ["Si", 0.3333, 0.8333, 0.1156], ["Si", 0.1667, 1.0, 0.1156], ["Si", 0.3333, 0.3333, 0.1156], ["Si", 0.5, 0.6667, 0.1156], ["Si", 0.5, 0.1667, 0.1156], ["Si", 0.6667, 0.5, 0.1156], ["Si", 0.8333, 0.8333, 0.1156], ["Si", 0.6667, 1.0, 0.1156], ["Si", 0.8333, 0.3333, 0.1156], ["Si", 0.0, 0.6667, 0.1156], ["Si", 0.0, 0.1667, 0.1156], ["C", 0.1667, 0.6667, 0.1301], ["C", 0.3333, 0.0, 0.1301], ["C", 0.1667, 0.1667, 0.1301], ["C", 0.3333, 0.5, 0.1301], ["C", 0.5, 0.8333, 0.1301], ["C", 0.5, 0.3333, 0.1301], ["C", 0.6667, 0.6667, 0.1301], ["C", 0.8333, 0.0, 0.1301], ["C", 0.6667, 0.1667, 0.1301], ["C", 0.8333, 0.5, 0.1301], ["C", 0.0, 0.8333, 0.1301], ["C", 0.0, 0.3333, 0.1301], ["Si", 0.1667, 0.6667, 0.1735], ["Si", 0.3333, 0.0, 0.1735], ["Si", 0.1667, 0.1667, 0.1735], ["Si", 0.3333, 0.5, 0.1735], ["Si", 0.5, 0.8333, 0.1735], ["Si", 0.5, 0.3333, 0.1735], ["Si", 0.6667, 0.6667, 0.1735], ["Si", 0.8333, 0.0, 0.1735], ["Si", 0.6667, 0.1667, 0.1735], ["Si", 0.8333, 0.5, 0.1735], ["Si", 0.0, 0.8333, 0.1735], ["Si", 0.0, 0.3333, 0.1735], ["C", 1.0, 0.5, 0.1878], ["C", 0.1667, 0.8333, 0.1878], ["C", 0.0, 0.0, 0.1878], ["C", 0.1667, 0.3333, 0.1878], ["C", 0.3333, 0.6667, 0.1878], ["C", 0.3333, 0.1667, 0.1878], ["C", 0.5, 0.5, 0.1878], ["C", 0.6667, 0.8333, 0.1878], ["C", 0.5, 1.0, 0.1878], ["C", 0.6667, 0.3333, 0.1878], ["C", 0.8333, 0.6667, 0.1878], ["C", 0.8333, 0.1667, 0.1878], ["Si", 1.0, 0.5, 0.2313], ["Si", 0.1667, 0.8333, 0.2313], ["Si", 0.0, 0.0, 0.2313], ["Si", 0.1667, 0.3333, 0.2313], ["Si", 0.3333, 0.6667, 0.2313], ["Si", 0.3333, 0.1667, 0.2313], ["Si", 0.5, 0.5, 0.2313], ["Si", 0.6667, 0.8333, 0.2313], ["Si", 0.5, 1.0, 0.2313], ["Si", 0.6667, 0.3333, 0.2313], ["Si", 0.8333, 0.6667, 0.2313], ["Si", 0.8333, 0.1667, 0.2313], ["C", 0.1667, 0.6667, 0.2458], ["C", 0.3333, 0.0, 0.2458], ["C", 0.1667, 0.1667, 0.2458], ["C", 0.3333, 0.5, 0.2458], ["C", 0.5, 0.8333, 0.2458], ["C", 0.5, 0.3333, 0.2458], ["C", 0.6667, 0.6667, 0.2458], ["C", 0.8333, 0.0, 0.2458], ["C", 0.6667, 0.1667, 0.2458], ["C", 0.8333, 0.5, 0.2458], ["C", 0.0, 0.8333, 0.2458], ["C", 0.0, 0.3333, 0.2458], ["H", 0.1667, 0.6667, 0.2704], ["H", 0.3333, 0.0, 0.2704], ["H", 0.1667, 0.1667, 0.2704], ["H", 0.3333, 0.5, 0.2704], ["H", 0.5, 0.8333, 0.2704], ["H", 0.5, 0.3333, 0.2704], ["H", 0.6667, 0.6667, 0.2704], ["H", 0.8333, 0.0, 0.2704], ["H", 0.6667, 0.1667, 0.2704], ["H", 0.8333, 0.5, 0.2704], ["H", 0.0, 0.8333, 0.2704], ["H", 0.0, 0.3333, 0.2704], ["O", 0.0082, 0.0006, 0.9626], ["O", 0.6722, 0.7889, 0.7845], ["Hf", 0.7188, 0.8854, 0.8723], ["O", 0.1844, 0.6853, 0.7243], ["O", 0.0777, 0.5695, 0.7796], ["O", 0.9025, 0.2949, 0.8235], ["Sc", 0.9032, 0.5051, 0.805], ["O", 0.8354, 0.8564, 0.9056], ["Sc", 0.3147, 0.013, 0.9333], ["O", 0.4978, 0.8386, 0.7338], ["O", 0.3403, 0.6698, 0.6662], ["O", 0.9982, 0.3187, 0.908], ["O", 0.1629, 0.8713, 0.845], ["Sc", 0.2656, 0.7789, 0.7667], ["O", 0.3759, 0.6833, 0.7848], ["O", 0.7421, 0.0633, 0.7879], ["O", 0.1758, 0.8235, 0.6681], ["Sc", 0.3546, 0.8096, 0.6953], ["N", 0.6771, 0.6787, 0.7274], ["N", 0.2016, 0.5854, 0.8889], ["O", 0.1609, 0.8479, 0.9608], ["O", 0.1649, 0.1186, 0.8279], ["O", 0.6808, 0.3208, 0.9588], ["Sc", 0.1265, 0.4479, 0.7526], ["Hf", 0.5438, 0.099, 0.8814], ["O", 0.6518, 0.1664, 0.7208], ["N", 0.497, 0.487, 0.7889], ["N", 0.6421, 0.8299, 0.9611], ["O", 0.1408, 0.9536, 0.9015], ["O", 0.8273, 0.9974, 0.7216], ["Sc", 0.2889, 0.3309, 0.8089], ["O", 0.3308, 0.9954, 0.7235], ["O", 0.8368, 0.6519, 0.7902], ["Hf", 0.8028, 0.2597, 0.931], ["O", 0.9707, 0.9942, 0.7765], ["O", 0.4759, 0.9965, 0.9625], ["O", 0.824, 0.7999, 0.8467], ["Sc", 0.3732, 0.5694, 0.8747], ["O", 0.9809, 0.9993, 0.6672], ["Hf", 0.5048, 0.8586, 0.9341], ["Sc", 0.6686, 0.5148, 0.6993], ["O", 0.9829, 0.5526, 0.8506], ["O", 0.3452, 0.1871, 0.7808], ["O", 0.4478, 0.192, 0.9059], ["Sc", 0.8042, 0.8378, 0.6919], ["O", 0.1189, 0.3007, 0.7851], ["Sc", 0.3279, 0.3605, 0.6973], ["Sc", 0.6705, 0.6915, 0.9347], ["Sc", 0.5379, 0.8479, 0.8094], ["O", 0.6602, 0.8366, 0.6656], ["Sc", 0.5446, 0.3443, 0.7675], ["O", 0.66, 0.326, 0.6685], ["O", 0.9159, 0.0686, 0.8528], ["O", 0.5452, 0.7395, 0.9014], ["Hf", 0.8429, 0.3481, 0.6971], ["O", 0.1655, 0.3233, 0.6674], ["N", 0.3719, 0.9036, 0.901], ["N", 0.9903, 0.5088, 0.6695], ["O", 0.5172, 0.5084, 0.9626], ["Hf", 0.1706, 0.475, 0.9335], ["O", 0.8283, 0.6842, 0.9615], ["O", 0.4417, 0.9602, 0.7941], ["O", 0.4852, 0.1444, 0.8396], ["O", 0.8353, 0.158, 0.9641], ["O", 0.3436, 0.1815, 0.6671], ["Hf", 0.2972, 0.0243, 0.8139], ["O", 0.3197, 0.494, 0.7309], ["Hf", 0.6794, 0.0207, 0.7427], ["O", 0.1828, 0.343, 0.9633], ["O", 0.8471, 0.1834, 0.6675], ["Hf", 0.1629, 0.7599, 0.883], ["Hf", 0.8503, 0.7921, 0.759], ["O", 0.0016, 0.4725, 0.9588], ["Sc", 0.0033, 0.1654, 0.6964], ["N", 0.8364, 0.5099, 0.7204], ["Hf", 0.015, 0.6747, 0.6994], ["Hf", 0.9544, 0.1286, 0.8072], ["Sc", 0.0355, 0.9632, 0.862], ["Hf", 0.0312, 0.3973, 0.864], ["O", 0.9709, 0.3058, 0.7252], ["O", 0.6285, 0.5077, 0.9062], ["O", 0.6998, 0.487, 0.8398], ["Sc", 0.1764, 0.0312, 0.7458], ["O", 0.6707, 0.0451, 0.9109], ["O", 0.174, 0.1849, 0.7198], ["O", 0.4858, 0.0004, 0.6676], ["O", 0.5451, 0.7059, 0.8427], ["O", 0.1708, 0.8911, 0.7795], ["Hf", 0.4967, 0.633, 0.7549], ["Sc", 0.9875, 0.8478, 0.9348], ["O", 0.8331, 0.6762, 0.6685], ["O", 0.6219, 0.9917, 0.8478], ["Hf", 0.4485, 0.356, 0.9291], ["O", 0.7058, 0.3317, 0.7877], ["N", 0.7506, 0.3053, 0.8858], ["Sc", 0.6747, 0.1773, 0.8169], ["O", 0.3266, 0.4268, 0.9095], ["O", 0.326, 0.6654, 0.959], ["O", 0.9666, 0.6684, 0.9034], ["O", 0.5016, 0.4914, 0.6677], ["Hf", 0.4722, 0.1485, 0.6967], ["O", 0.4956, 0.3313, 0.7206], ["Hf", 0.6714, 0.6334, 0.819], ["O", 0.2185, 0.4107, 0.8451], ["O", 0.3459, 0.1875, 0.9617], ["O", 0.9956, 0.8457, 0.724], ["Hf", 0.7895, 0.5074, 0.8807]]}, "structure_after_r2scan": {"lattice_angstrom": [[9.228, 5.328, 0.0], [-9.228, 5.328, 0.0], [0.0, 0.0, 43.544]], "sites_fractional": [["Si", 0.0016, 0.5024, 0.6307], ["Si", 0.1691, 0.8316, 0.6303], ["Si", 0.9975, 0.9999, 0.6294], ["Si", 0.1661, 0.3333, 0.6294], ["Si", 0.3333, 0.6655, 0.6293], ["Si", 0.3331, 0.1683, 0.6291], ["Si", 0.5007, 0.5, 0.6298], ["Si", 0.6638, 0.8346, 0.6287], ["Si", 0.4984, 0.999, 0.6291], ["Si", 0.6659, 0.3328, 0.6294], ["Si", 0.8334, 0.6678, 0.6294], ["Si", 0.8358, 0.1686, 0.6298], ["C", 0.1673, 0.6665, 0.6149], ["C", 0.3326, 0.0008, 0.6154], ["C", 0.1656, 0.166, 0.6154], ["C", 0.3339, 0.499, 0.6155], ["C", 0.4982, 0.8339, 0.6146], ["C", 0.5006, 0.3337, 0.615], ["C", 0.6666, 0.6672, 0.6153], ["C", 0.8326, 0.0012, 0.6147], ["C", 0.6668, 0.1664, 0.6159], ["C", 0.8322, 0.5003, 0.6157], ["C", 0.0015, 0.8337, 0.6161], ["C", 0.001, 0.3352, 0.6153], ["Si", 0.1666, 0.6664, 0.5718], ["Si", 0.3329, 0.9998, 0.5717], ["Si", 0.1662, 0.1663, 0.5717], ["Si", 0.3333, 0.4997, 0.5718], ["Si", 0.4995, 0.8336, 0.5714], ["Si", 0.5003, 0.3335, 0.5716], ["Si", 0.6665, 0.6663, 0.5717], ["Si", 0.8333, 0.0005, 0.5716], ["Si", 0.6667, 0.1664, 0.5718], ["Si", 0.8329, 0.5, 0.5719], ["Si", 0.0004, 0.8333, 0.572], ["Si", 0.0004, 0.3339, 0.5719], ["C", 0.1667, 0.5, 0.5572], ["C", 0.3333, 0.8333, 0.5572], ["C", 0.1667, 1.0, 0.5572], ["C", 0.3333, 0.3333, 0.5572], ["C", 0.5, 0.6667, 0.5572], ["C", 0.5, 0.1667, 0.5572], ["C", 0.6667, 0.5, 0.5572], ["C", 0.8333, 0.8333, 0.5572], ["C", 0.6667, 1.0, 0.5572], ["C", 0.8333, 0.3333, 0.5572], ["C", 0.0, 0.6667, 0.5572], ["C", 0.0, 0.1667, 0.5572], ["Si", 0.1667, 0.5, 0.5137], ["Si", 0.3333, 0.8333, 0.5137], ["Si", 0.1667, 1.0, 0.5137], ["Si", 0.3333, 0.3333, 0.5137], ["Si", 0.5, 0.6667, 0.5137], ["Si", 0.5, 0.1667, 0.5137], ["Si", 0.6667, 0.5, 0.5137], ["Si", 0.8333, 0.8333, 0.5137], ["Si", 0.6667, 1.0, 0.5137], ["Si", 0.8333, 0.3333, 0.5137], ["Si", 0.0, 0.6667, 0.5137], ["Si", 0.0, 0.1667, 0.5137], ["C", 0.1667, 0.6667, 0.4992], ["C", 0.3333, 0.0, 0.4992], ["C", 0.1667, 0.1667, 0.4992], ["C", 0.3333, 0.5, 0.4992], ["C", 0.5, 0.8333, 0.4992], ["C", 0.5, 0.3333, 0.4992], ["C", 0.6667, 0.6667, 0.4992], ["C", 0.8333, 0.0, 0.4992], ["C", 0.6667, 0.1667, 0.4992], ["C", 0.8333, 0.5, 0.4992], ["C", 0.0, 0.8333, 0.4992], ["C", 0.0, 0.3333, 0.4992], ["Si", 0.1667, 0.6667, 0.4559], ["Si", 0.3333, 0.0, 0.4559], ["Si", 0.1667, 0.1667, 0.4559], ["Si", 0.3333, 0.5, 0.4559], ["Si", 0.5, 0.8333, 0.4559], ["Si", 0.5, 0.3333, 0.4559], ["Si", 0.6667, 0.6667, 0.4559], ["Si", 0.8333, 0.0, 0.4559], ["Si", 0.6667, 0.1667, 0.4559], ["Si", 0.8333, 0.5, 0.4559], ["Si", 0.0, 0.8333, 0.4559], ["Si", 0.0, 0.3333, 0.4559], ["C", 1.0, 0.5, 0.4415], ["C", 0.1667, 0.8333, 0.4415], ["C", 0.0, 0.0, 0.4415], ["C", 0.1667, 0.3333, 0.4415], ["C", 0.3333, 0.6667, 0.4415], ["C", 0.3333, 0.1667, 0.4415], ["C", 0.5, 0.5, 0.4415], ["C", 0.6667, 0.8333, 0.4415], ["C", 0.5, 1.0, 0.4415], ["C", 0.6667, 0.3333, 0.4415], ["C", 0.8333, 0.6667, 0.4415], ["C", 0.8333, 0.1667, 0.4415], ["Si", 1.0, 0.5, 0.3981], ["Si", 0.1667, 0.8333, 0.3981], ["Si", 0.0, 0.0, 0.3981], ["Si", 0.1667, 0.3333, 0.3981], ["Si", 0.3333, 0.6667, 0.3981], ["Si", 0.3333, 0.1667, 0.3981], ["Si", 0.5, 0.5, 0.3981], ["Si", 0.6667, 0.8333, 0.3981], ["Si", 0.5, 1.0, 0.3981], ["Si", 0.6667, 0.3333, 0.3981], ["Si", 0.8333, 0.6667, 0.3981], ["Si", 0.8333, 0.1667, 0.3981], ["C", 0.1667, 0.6667, 0.3836], ["C", 0.3333, 0.0, 0.3836], ["C", 0.1667, 0.1667, 0.3836], ["C", 0.3333, 0.5, 0.3836], ["C", 0.5, 0.8333, 0.3836], ["C", 0.5, 0.3333, 0.3836], ["C", 0.6667, 0.6667, 0.3836], ["C", 0.8333, 0.0, 0.3836], ["C", 0.6667, 0.1667, 0.3836], ["C", 0.8333, 0.5, 0.3836], ["C", 0.0, 0.8333, 0.3836], ["C", 0.0, 0.3333, 0.3836], ["H", 0.1667, 0.6667, 0.359], ["H", 0.3333, 0.0, 0.359], ["H", 0.1667, 0.1667, 0.359], ["H", 0.3333, 0.5, 0.359], ["H", 0.5, 0.8333, 0.359], ["H", 0.5, 0.3333, 0.359], ["H", 0.6667, 0.6667, 0.359], ["H", 0.8333, 0.0, 0.359], ["H", 0.6667, 0.1667, 0.359], ["H", 0.8333, 0.5, 0.359], ["H", 0.0, 0.8333, 0.359], ["H", 0.0, 0.3333, 0.359], ["Si", 0.999, 0.494, 0.9979], ["Si", 0.1636, 0.8341, 0.9992], ["Si", 0.0003, 0.0003, 0.9997], ["Si", 0.1679, 0.332, 0.0008], ["Si", 0.333, 0.6666, 0.9988], ["Si", 0.334, 0.1705, 0.0003], ["Si", 0.5039, 0.5021, 0.001], ["Si", 0.6641, 0.8338, 0.9998], ["Si", 0.496, 0.0, 0.0009], ["Si", 0.6695, 0.3303, 0.9975], ["Si", 0.8325, 0.6688, 0.9997], ["Si", 0.8334, 0.1615, 0.0012], ["C", 0.1647, 0.665, 0.0122], ["C", 0.3304, 0.001, 0.0142], ["C", 0.1673, 0.1668, 0.0147], ["C", 0.3355, 0.5018, 0.014], ["C", 0.4963, 0.8331, 0.0144], ["C", 0.5038, 0.334, 0.0136], ["C", 0.6673, 0.6678, 0.0149], ["C", 0.833, 0.9971, 0.0149], ["C", 0.6659, 0.1651, 0.0141], ["C", 0.8342, 0.4994, 0.012], ["C", 0.9992, 0.8324, 0.0146], ["C", 0.0002, 0.3319, 0.0145], ["Si", 0.166, 0.6661, 0.0569], ["Si", 0.3323, 0.0001, 0.0577], ["Si", 0.1665, 0.1664, 0.0578], ["Si", 0.3339, 0.5009, 0.0576], ["Si", 0.499, 0.8329, 0.0577], ["Si", 0.5012, 0.3333, 0.0575], ["Si", 0.667, 0.6672, 0.0579], ["Si", 0.8332, 0.999, 0.0578], ["Si", 0.6663, 0.1665, 0.0576], ["Si", 0.8336, 0.4997, 0.0568], ["Si", 0.9997, 0.833, 0.0576], ["Si", 0.0001, 0.3332, 0.0577], ["C", 0.1667, 0.5, 0.0722], ["C", 0.3333, 0.8333, 0.0722], ["C", 0.1667, 1.0, 0.0722], ["C", 0.3333, 0.3333, 0.0722], ["C", 0.5, 0.6667, 0.0722], ["C", 0.5, 0.1667, 0.0722], ["C", 0.6667, 0.5, 0.0722], ["C", 0.8333, 0.8333, 0.0722], ["C", 0.6667, 1.0, 0.0722], ["C", 0.8333, 0.3333, 0.0722], ["C", 0.0, 0.6667, 0.0722], ["C", 0.0, 0.1667, 0.0722], ["Si", 0.1667, 0.5, 0.1156], ["Si", 0.3333, 0.8333, 0.1156], ["Si", 0.1667, 1.0, 0.1156], ["Si", 0.3333, 0.3333, 0.1156], ["Si", 0.5, 0.6667, 0.1156], ["Si", 0.5, 0.1667, 0.1156], ["Si", 0.6667, 0.5, 0.1156], ["Si", 0.8333, 0.8333, 0.1156], ["Si", 0.6667, 1.0, 0.1156], ["Si", 0.8333, 0.3333, 0.1156], ["Si", 0.0, 0.6667, 0.1156], ["Si", 0.0, 0.1667, 0.1156], ["C", 0.1667, 0.6667, 0.1301], ["C", 0.3333, 0.0, 0.1301], ["C", 0.1667, 0.1667, 0.1301], ["C", 0.3333, 0.5, 0.1301], ["C", 0.5, 0.8333, 0.1301], ["C", 0.5, 0.3333, 0.1301], ["C", 0.6667, 0.6667, 0.1301], ["C", 0.8333, 0.0, 0.1301], ["C", 0.6667, 0.1667, 0.1301], ["C", 0.8333, 0.5, 0.1301], ["C", 0.0, 0.8333, 0.1301], ["C", 0.0, 0.3333, 0.1301], ["Si", 0.1667, 0.6667, 0.1735], ["Si", 0.3333, 0.0, 0.1735], ["Si", 0.1667, 0.1667, 0.1735], ["Si", 0.3333, 0.5, 0.1735], ["Si", 0.5, 0.8333, 0.1735], ["Si", 0.5, 0.3333, 0.1735], ["Si", 0.6667, 0.6667, 0.1735], ["Si", 0.8333, 0.0, 0.1735], ["Si", 0.6667, 0.1667, 0.1735], ["Si", 0.8333, 0.5, 0.1735], ["Si", 0.0, 0.8333, 0.1735], ["Si", 0.0, 0.3333, 0.1735], ["C", 1.0, 0.5, 0.1878], ["C", 0.1667, 0.8333, 0.1878], ["C", 0.0, 0.0, 0.1878], ["C", 0.1667, 0.3333, 0.1878], ["C", 0.3333, 0.6667, 0.1878], ["C", 0.3333, 0.1667, 0.1878], ["C", 0.5, 0.5, 0.1878], ["C", 0.6667, 0.8333, 0.1878], ["C", 0.5, 1.0, 0.1878], ["C", 0.6667, 0.3333, 0.1878], ["C", 0.8333, 0.6667, 0.1878], ["C", 0.8333, 0.1667, 0.1878], ["Si", 1.0, 0.5, 0.2313], ["Si", 0.1667, 0.8333, 0.2313], ["Si", 0.0, 0.0, 0.2313], ["Si", 0.1667, 0.3333, 0.2313], ["Si", 0.3333, 0.6667, 0.2313], ["Si", 0.3333, 0.1667, 0.2313], ["Si", 0.5, 0.5, 0.2313], ["Si", 0.6667, 0.8333, 0.2313], ["Si", 0.5, 1.0, 0.2313], ["Si", 0.6667, 0.3333, 0.2313], ["Si", 0.8333, 0.6667, 0.2313], ["Si", 0.8333, 0.1667, 0.2313], ["C", 0.1667, 0.6667, 0.2458], ["C", 0.3333, 0.0, 0.2458], ["C", 0.1667, 0.1667, 0.2458], ["C", 0.3333, 0.5, 0.2458], ["C", 0.5, 0.8333, 0.2458], ["C", 0.5, 0.3333, 0.2458], ["C", 0.6667, 0.6667, 0.2458], ["C", 0.8333, 0.0, 0.2458], ["C", 0.6667, 0.1667, 0.2458], ["C", 0.8333, 0.5, 0.2458], ["C", 0.0, 0.8333, 0.2458], ["C", 0.0, 0.3333, 0.2458], ["H", 0.1667, 0.6667, 0.2704], ["H", 0.3333, 0.0, 0.2704], ["H", 0.1667, 0.1667, 0.2704], ["H", 0.3333, 0.5, 0.2704], ["H", 0.5, 0.8333, 0.2704], ["H", 0.5, 0.3333, 0.2704], ["H", 0.6667, 0.6667, 0.2704], ["H", 0.8333, 0.0, 0.2704], ["H", 0.6667, 0.1667, 0.2704], ["H", 0.8333, 0.5, 0.2704], ["H", 0.0, 0.8333, 0.2704], ["H", 0.0, 0.3333, 0.2704], ["O", 0.0077, 0.999, 0.9629], ["O", 0.6741, 0.7863, 0.7846], ["Hf", 0.721, 0.8805, 0.8721], ["O", 0.1865, 0.6868, 0.7246], ["O", 0.0783, 0.5656, 0.7801], ["O", 0.9025, 0.2922, 0.8241], ["Sc", 0.902, 0.5007, 0.8053], ["O", 0.8358, 0.8528, 0.9057], ["Sc", 0.315, 0.0102, 0.9339], ["O", 0.5023, 0.8384, 0.734], ["O", 0.3399, 0.669, 0.6665], ["O", 0.0003, 0.3217, 0.9081], ["O", 0.1662, 0.8695, 0.8451], ["Sc", 0.2614, 0.7724, 0.7676], ["O", 0.3762, 0.6791, 0.7849], ["O", 0.7438, 0.0613, 0.7878], ["O", 0.1766, 0.8228, 0.6682], ["Sc", 0.3576, 0.8099, 0.6954], ["N", 0.6796, 0.6777, 0.7276], ["N", 0.206, 0.5853, 0.8889], ["O", 0.1604, 0.8457, 0.9611], ["O", 0.1701, 0.1182, 0.8285], ["O", 0.6794, 0.3203, 0.9593], ["Sc", 0.1286, 0.4446, 0.7525], ["Hf", 0.5436, 0.0963, 0.8819], ["O", 0.6528, 0.1653, 0.7209], ["N", 0.499, 0.4847, 0.7887], ["N", 0.6423, 0.826, 0.9613], ["O", 0.1409, 0.9492, 0.9017], ["O", 0.8298, 0.9962, 0.7219], ["Sc", 0.2914, 0.3293, 0.809], ["O", 0.3339, 0.9969, 0.7232], ["O", 0.8397, 0.65, 0.7899], ["Hf", 0.8061, 0.2637, 0.9317], ["O", 0.9721, 0.9928, 0.7771], ["O", 0.4752, 0.9933, 0.9628], ["O", 0.8279, 0.7962, 0.8468], ["Sc", 0.377, 0.5666, 0.8753], ["O", 0.9818, 0.9982, 0.6673], ["Hf", 0.5088, 0.8595, 0.9344], ["Sc", 0.6704, 0.514, 0.6989], ["O", 0.9854, 0.5512, 0.8506], ["O", 0.3473, 0.1846, 0.7807], ["O", 0.4464, 0.188, 0.9062], ["Sc", 0.8049, 0.8374, 0.6917], ["O", 0.1206, 0.2998, 0.7854], ["Sc", 0.3294, 0.3601, 0.697], ["Sc", 0.6709, 0.688, 0.9351], ["Sc", 0.5385, 0.8431, 0.8095], ["O", 0.6607, 0.8356, 0.6658], ["Sc", 0.546, 0.3411, 0.7671], ["O", 0.6612, 0.3251, 0.6685], ["O", 0.9176, 0.0646, 0.8525], ["O", 0.5477, 0.7384, 0.9017], ["Hf", 0.8443, 0.3466, 0.697], ["O", 0.1661, 0.323, 0.6675], ["N", 0.3726, 0.9004, 0.9013], ["N", 0.9911, 0.5076, 0.6695], ["O", 0.5181, 0.5051, 0.9629], ["Hf", 0.1729, 0.4753, 0.9342], ["O", 0.8286, 0.6819, 0.9618], ["O", 0.4399, 0.9541, 0.795], ["O", 0.4864, 0.1412, 0.8397], ["O", 0.8332, 0.1562, 0.9642], ["O", 0.3439, 0.1805, 0.6672], ["Hf", 0.2991, 0.0228, 0.8138], ["O", 0.3216, 0.4927, 0.7309], ["Hf", 0.6825, 0.0209, 0.7425], ["O", 0.1816, 0.3411, 0.9636], ["O", 0.8476, 0.1818, 0.6676], ["Hf", 0.1634, 0.7577, 0.8831], ["Hf", 0.8538, 0.7917, 0.759], ["O", 0.0011, 0.4703, 0.9593], ["Sc", 0.0051, 0.1646, 0.6961], ["N", 0.8385, 0.5088, 0.7202], ["Hf", 0.0171, 0.6741, 0.6991], ["Hf", 0.9555, 0.1275, 0.8071], ["Sc", 0.04, 0.9617, 0.8619], ["Hf", 0.0366, 0.398, 0.8643], ["O", 0.9719, 0.3041, 0.7253], ["O", 0.6278, 0.5053, 0.906], ["O", 0.7031, 0.485, 0.8394], ["Sc", 0.1802, 0.0304, 0.7454], ["O", 0.6698, 0.0463, 0.9119], ["O", 0.1752, 0.1846, 0.72], ["O", 0.4867, 0.9991, 0.6677], ["O", 0.5493, 0.7031, 0.8428], ["O", 0.1708, 0.8896, 0.7795], ["Hf", 0.4985, 0.6321, 0.7547], ["Sc", 0.9876, 0.8467, 0.9354], ["O", 0.8344, 0.6756, 0.6685], ["O", 0.6233, 0.9879, 0.8481], ["Hf", 0.4497, 0.353, 0.9294], ["O", 0.7053, 0.3268, 0.7879], ["N", 0.7482, 0.3053, 0.8868], ["Sc", 0.6752, 0.1733, 0.8172], ["O", 0.3275, 0.4248, 0.9103], ["O", 0.3259, 0.6638, 0.9594], ["O", 0.9684, 0.6649, 0.904], ["O", 0.5029, 0.4911, 0.6677], ["Hf", 0.4742, 0.1487, 0.6961], ["O", 0.4973, 0.3314, 0.7203], ["Hf", 0.6755, 0.6316, 0.8185], ["O", 0.2218, 0.4076, 0.8457], ["O", 0.3458, 0.185, 0.962], ["O", 0.9984, 0.8452, 0.724], ["Hf", 0.7907, 0.5072, 0.8807]]}, "definitions": "The barrier for holes is the channel's valence edge less the insulator's, and that for electrons is the insulator's conduction edge less the channel's. By our own rule, the glass's valence edge passes over one filled level for every 20 anions, which in oxides usually puts it 0.2 to 0.7 eV under the highest, and with nitrogen can put it further. Its conduction edge passes over up to as many empty levels that are spread over fewer than ten atoms.", "run_times": ["r²SCAN and HSE06 on the channel's crystal (8 atoms): 8 s on 16 vCPUs (Intel Xeon).", "melt, quench and vibrations of the glass with PET-MAD, 6 runs (101 atoms): 1,598 to 2,360 s each on 4 vCPUs (AMD EPYC).", "r²SCAN relaxation of the glass in the DFT code, 6 runs (101 atoms): 128 to 354 s each on 16 vCPUs (AMD EPYC, Intel Xeon).", "levels of the glass in the DFT code, once with HSE06 and twice with dielectric-dependent PBE0, 6 runs (101 atoms): 364 to 923 s each on 16 vCPUs (AMD EPYC, Intel Xeon).", "melt and quench of the insulator on the channel with PET-MAD, 10 runs (275 atoms): 713 to 1,452 s each on 16 vCPUs (AMD EPYC, Intel Xeon).", "r²SCAN relaxation of the stack in the DFT code, 10 runs (371 atoms): 245 to 715 s each on 16 vCPUs (Intel Xeon)."]}